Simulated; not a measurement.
{"formula": "La2NpN4", "space_group": "Pbam", "property": "band gap", "method": {"name": "HSE06, without phonons or spin–orbit coupling", "program": "dft", "known_error": "We have no test on such magnets, and in our tests on four magnetic dioxides of actinides HSE06 missed the measured gap by 0.3 eV on average."}, "notes": ["Whether the gap is direct is judged in the zone of the magnetic cell, which is twice as large as the crystal's primitive cell and folds its bands.", "Spin–orbit coupling, which is left out, splits a partly filled f shell, and may change this gap markedly.", "The remaining notes are on the crystal's structure and ground state.", "A partly filled 5f shell has several states in r²SCAN, and a calculation can end in one that is up to 0.1 eV per atom above the lowest, with another gap and another ranking of the magnetic orders.", "The ground state's moments on neptunium are the spins alone, without the orbital moments that spin–orbit coupling brings. The real moments on neptunium, and their order, may be quite different, or they may vanish.", "r²SCAN puts the filled 5f levels of neptunium too high and the empty ones too low, so the real gap may be much wider than r²SCAN's.", "r²SCAN can choose the wrong magnetic order, or give one to a crystal that really has none."], "structure": {"cell": {"a": 6.108, "b": 10.164, "c": 3.614}, "sites": [["La", "4g", 0.0653, 0.3229, 0], ["Np", "2b", 0, 0, 0.5], ["N", "4g", 0.2193, 0.0461, 0], ["N", "4h", 0.1335, 0.8181, 0.5]], "relaxed_in": "r²SCAN", "starting_structure": "a calculated one from the Alexandria database"}, "values": {"band_gap_eV": 2.06, "gap_type": "indirect", "least_direct_gap_eV": 2.32, "band_gap_with_spin_orbit_eV": null}, "ground_state": {"method": "r²SCAN", "program": "dft", "energy_above_hull_meV_per_atom": 0, "band_gap_eV": 1.09, "band_gap_with_spin_orbit_eV": 0.85, "magnetic_order": "antiferromagnetic"}, "notes_on_the_results": {"notes": ["HSE06 with spin–orbit coupling isn't set up here for magnets. The change that the coupling makes in r²SCAN would leave a gap of 1.82 eV, but what it does to this partly filled shell there needn't hold in HSE06."]}, "run_times": {"this_property": ["HSE06 single point with band energies, 2 runs (28 atoms, 18 k-points, bands at 6 k-points, spin-polarised): 8.6 to 22 min each on 16 vCPUs.", "PBEsol+U single point, 2 runs (28 atoms, 8 k-points, spin-polarised): 33 to 42 s each on 4 vCPUs (Intel Xeon).", "PBEsol+U search for the lowest filling of the orbitals (28 atoms, 8 k-points, spin-polarised, light settings): 56 s on 4 vCPUs (Intel Xeon).", "Together these used 8.4 vCPU-hours."]}}